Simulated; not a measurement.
{"formula": "Cs2CrI6", "space_group": "Fm-3m", "property": "band gap", "method": {"name": "HSE06, without phonons or spin–orbit coupling", "program": "dft", "known_error": "In our tests HSE06 left no gap in two magnets that are measured to have one of about 1 eV or more."}, "notes": ["The calculation keeps the crystal's symmetry, so it could miss a gap that needs orbitals or charges to order, or atoms to pair.", "The remaining notes are on the crystal's structure and ground state.", "r²SCAN+U+rVV10 can choose the wrong magnetic order, or give one to a crystal that really has none."], "caution": "The crystal's structure or ground state is in some doubt; see the notes after the results.", "structure": {"cell": {"a": 11.314}, "sites": [["Cs", "8c", 0.25, 0.25, 0.25], ["Cr", "4a", 0, 0, 0], ["I", "24e", 0.2423, 0, 0]], "relaxed_in": "r²SCAN+U+rVV10 (U = 1 eV on Cr)", "starting_structure": "a calculated one from the Alexandria database"}, "values": {"band_gap_eV": 0.0, "sizes_of_the_largest_moments_within_atomic_spheres_μB": {"Cr": 3.17}}, "ground_state": {"method": "r²SCAN+U+rVV10", "program": "dft", "energy_above_hull_meV_per_atom": 43, "band_gap_eV": 0.0, "band_gap_with_spin_orbit_eV": 0.0, "magnetic_order": "antiferromagnetic"}, "notes_on_the_results": {"notes": ["The remaining notes are on the crystal's structure and ground state.", "The crystal comes out as a metal with its U, which suits insulators: a U favours moments, and an order of charges or orbitals that would open a gap can be missed."]}, "run_times": {"this_property": ["HSE06 single point with band energies, 2 runs (18 atoms, 3×3×3 k-mesh, bands at 6 k-points, spin-polarised): 57 to 82 s each on 32 vCPUs (Intel Xeon).", "PBEsol+U single point, 6 runs (18 atoms, 4 k-points, spin-polarised): 13 to 18 s each on 4 vCPUs (Intel Xeon), summing to 89 s.", "PBEsol+U search for the lowest filling of the orbitals (18 atoms, 4 k-points, spin-polarised, light settings): 18 s on 4 vCPUs (Intel Xeon).", "Together these used 81 vCPU-minutes."]}}